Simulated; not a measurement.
{"formula": "Sc2Co5InSi2", "space_group": "P4/mbm", "property": "Bader charges", "method": {"name": "r²SCAN, with Bader's analysis of the density", "program": "our DFT code", "known_error": "In our tests on over 100 crystals, our DFT code's and VASP's mean charges of an element differed by 0.01 e in the median, and by about 0.3 e at most, in perchlorates, where our DFT code's match a calculation with all the electrons."}, "notes": ["Sites are numbered by element in the order of the structure's list, and are given only where an element's atoms differ by 0.05 e or more.", "A range is over the atoms of one site, which the magnetic order or its distortion makes unlike.", "A Bader charge is not an oxidation state: in a salt it's usually smaller, and in an alloy it also counts how the atoms share the space.", "Our own script averages the atoms' charges, and gives any maximum of the density on a bond between two like atoms of a non-metal or metalloid to those atoms.", "Electrons between the atoms, as in an electride, count as an atom's unless the density has a maximum there.", "The remaining notes are on the crystal's structure and ground state.", "r²SCAN puts the magnetic metals Cr, Fe and Co too low in energy beside many of their compounds, so one that has been made can seem unstable, most of all where that element is among its competing phases.", "r²SCAN can give a metal moments that are too large, or that the real one lacks, and can choose the wrong order."], "caution": "The crystal's structure or ground state is in some doubt; see the notes after the results.", "values": {"mean_charges_e": {"Sc": 1.6, "Co": -0.7, "In": 0.15, "Si": 0.07}, "charges_of_unlike_sites_e": {"Co1": {"from": -0.95, "to": -0.84}, "Co2": -0.65}, "mean_basin_volumes_Å3": {"Sc": 10.5, "Co": 15.0, "In": 17.8, "Si": 12.1}}, "structure": {"cell": {"a": 9.268, "c": 3.218}, "sites": [["Sc", "4g", 0.1763, 0.6763, 0], ["Co", "2c", 0, 0.5, 0.5], ["Co", "8j", 0.066, 0.2197, 0.5], ["In", "2a", 0, 0, 0], ["Si", "4g", 0.3812, 0.8812, 0]], "relaxed_in": "r²SCAN", "starting_structure": "a calculated one from the Alexandria database"}, "ground_state": {"method": "r²SCAN", "program": "our DFT code", "energy_above_hull_meV_per_atom": 100, "magnetic_order": "antiferromagnetic", "kind_of_order_is_decided_in_this_method": false}, "notes_on_the_results": {"notes": ["The remaining notes are on the crystal's structure and ground state.", "The magnetic order is undecided, since the lowest states are too close to rank with confidence.", "In its magnetic order, a distortion strains the crystal by up to 1.0% and shifts atoms by up to 0.02 Å, which is averaged out in the structure that is given."]}, "run_times": {"this_property": ["Our DFT code, r²SCAN single point with Bader charges (40 atoms, 162 k-points, spin-polarised): 6.8 min on 16 vCPUs (Intel Xeon)."]}}